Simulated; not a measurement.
{"formula": "Sr2PtZn3", "space_group": "Fmmm", "property": "electric field gradients and quadrupole couplings", "method": {"name": "r²SCAN", "program": "dft", "known_error": "These runs use's own PAW data, which differ from the ground state's."}, "notes": ["The gradients are for atoms at rest. Vzz is the tensor's principal value of largest size. A coupling is the size of eQVzz/h, for the isotope's tabulated quadrupole moment Q (Stone, IAEA, INDC(NDS)-0833, 2021). A site's number counts its element's sites in the structure's order.", "Spin–orbit coupling is left out, which can move the gradients at and beside Pt. In our tests it moved some heavy elements' by next to nothing, and Bi's in Bi₂Se₃ by over half.", "We haven't compared a gradient at Pt with measurement, so the known error doesn't cover it."], "caution": "Some of these results are doubtful; see the notes after them.", "values": {"sites": {"Sr1": {"Vzz_1e21_V_per_m2": -4.0, "asymmetry": 0.62, "isotope": "87Sr", "quadrupole_coupling_size_MHz": 29.5, "highest_NQR_line_MHz": 4.76}, "Sr2": {"Vzz_1e21_V_per_m2": -2.76, "asymmetry": 0.69, "isotope": "87Sr", "quadrupole_coupling_size_MHz": 20.3, "highest_NQR_line_MHz": 3.26}, "Pt": {"Vzz_1e21_V_per_m2": 20.7, "asymmetry": 0.16, "Vzz_axis": "along a"}, "Zn1": {"Vzz_1e21_V_per_m2": 9.63, "asymmetry": 0.15, "isotope": "67Zn", "quadrupole_coupling_size_MHz": 28.4, "highest_NQR_line_MHz": 8.48}, "Zn2": {"Vzz_1e21_V_per_m2": 8.01, "asymmetry": 0.27, "isotope": "67Zn", "quadrupole_coupling_size_MHz": 23.6, "highest_NQR_line_MHz": 6.99}}}, "structure": {"cell": {"a": 8.496, "b": 8.923, "c": 15.288}, "sites": [["Sr", "8f", 0.25, 0.25, 0.25], ["Sr", "8g", 0.2441, 0, 0], ["Pt", "8i", 0, 0, 0.1656], ["Zn", "8i", 0, 0, 0.331], ["Zn", "16m", 0, 0.2481, 0.0843]], "relaxed_in": "r²SCAN", "starting_structure": "a calculated one from the Alexandria database"}, "ground_state": {"method": "r²SCAN", "program": "dft", "energy_above_hull_meV_per_atom": 23, "magnetic_order": "none"}, "notes_on_the_results": {"notes": ["By Löwdin's projections in the DFT code, Pt's d orbitals hold 9.31 electrons, and dxy + dx²−y² − (dxz + dyz)/2 − dz² is −0.02, with z along the axis of Vzz. These counts move charge from anions to cations, so they compare only between sites with like neighbours, and to about 0.03 electron. A positive imbalance makes Vzz more positive, but uneven p orbitals, which aren't counted, often outweigh it.", "The gradient at Pt is what is left of large parts that cancel.", "At Sr1, Sr2, Zn1 and Zn2, a coarser mesh of k-points may change the gradient by up to a quarter, or by 0.04 × 10²¹ V/m² where it is small."]}, "run_times": {"this_property": ["r²SCAN single point with electric field gradients (12 atoms, 720 k-points): 53 s on 4 vCPUs (Intel Xeon).", "r²SCAN single point with electric field gradients on a coarser k-mesh as a check (12 atoms, 360 k-points): 64 s on 4 vCPUs (Intel Xeon).", "r²SCAN single point (12 atoms, 360 k-points): 17 s on 16 vCPUs (AMD EPYC).", "Together these used 12 vCPU-minutes."]}}